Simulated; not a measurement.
{"fragment": "H", "formula": "H", "covered_by": "CH*, 8 in the cell, or 6.4 a nm²", "face": "tetragonal WSi₂(112)", "about": "Part of a network of reactions for the thermal atomic layer deposition of WSi2 on itself. The slab was cut from the crystal at rev-vdW-DF2's lattice (a = 3.226, c = 7.858 Å), and is 8.4 Å thick, with its lowest 57% of atoms held and Si outermost. In rev-vdW-DF2 it had the lowest surface energy of 19 endings of 9 low-index faces that aren't polar, each in its smallest cell, at chemical potentials midway between those of the film's equilibria with its two neighbouring solids. In rev-vdW-DF2's tests of this slab with Cl, CO and an adatom, a finer k-mesh than the energies' moved an energy of adsorption by up to 0.005 eV (0.3%), a wider cell (where the site was the same) by 0.04 eV (2.4%), and more held layers by 0.09 eV (5.5%), where the percentages are of those energies' mean size. Its outer atoms shift off their symmetric places, in patterns that lie within 0.02 eV a cell of one another. The film is taken to be this form of the crystal, though it may grow in another, or be amorphous.", "method": "Plane-wave PAW DFT in our DFT code. rev-vdW-DF2 made the structures and vibrations, from starts that learned potentials proposed, and r²SCAN+rVV10, optB88-vdW and RPBE are single points on those structures. optB88-vdW is close kin to rev-vdW-DF2, so their agreement shows little. RPBE has no dispersion, so it binds large fragments too weakly, to the slab and to each other. A star marks what is adsorbed. Energies are electronic, with no zero-point energy unless they say so. PET-MAD ran with D3 dispersion. The slab is W24Si60, with its lowest 48 atoms held, in a cell of 1.24 nm² by 22.5 Å, with a dipole correction. Its k-mesh is 2×2 shifted for structures and 3×3 for energies, which are extrapolated from a Gaussian smearing of 0.2 eV. Each energy had a search for lower electronic states. rev-vdW-DF2's also tested for a magnet, and the other methods have spin only where it found one. In a bond or a structure the slab's atoms are marked (s) and the layer's (l), and z is from the slab's highest atom under the layer alone. Atoms count as bonded within 1.22 times the sum of their covalent radii plus 0.1 Å, and hollows of different stacking aren't told apart. Wavenumbers are with the slab held still, so by the reduced mass the stretch of a bond to one of its atoms is too low, by up to about half where that atom is much the lighter. The layer is held still too, so the stretch of a heavy atom's bond to one of its light atoms can be several times too low. The layer's copies are spectators, and whatever the equation names is added to them. Every structure has that same count, which stay whole on the slab but are arranged anew, and its energy is taken against the layer alone, as its own search arranged it, which needn't be the lowest way. What is added can squeeze the spectators into the rest of a small cell, which can cost more than on a wide face at this coverage. Only a metal atom that is added, bare or in a complex, may bond to spectators, and not if one of its ligands is their like. Any other bond to one counts as another species, and so as another step. Whether such a layer would form, or last at a process's temperature, isn't tested here.", "the_layer_alone_in_rev-vdW-DF2": {"copies_by_their_bonds": {"C to 2 Si and 1 W": 6, "C to 3 Si": 2}, "it_rebuilds_the_face": "It moves atoms of the slab by up to about 0.9 Å."}, "known_errors": ["Against 9 binding energies of H, O and small molecules on Ru, Rh and Ir, derived from measurements, the mean absolute error was 0.33 eV (29% of the mean size) in rev-vdW-DF2, 0.49 (43%) in r²SCAN+rVV10, 0.33 (29%) in optB88-vdW and 0.29 (25%) in RPBE. In rev-vdW-DF2, all of them were too strong. RPBE's error is mostly that of NH₃ and two alkanes, which it binds too weakly or not at all. In rev-vdW-DF2, 7 differences between them of over 0.2 eV (0.61 on average) were 25% off, and 100% had the right sign. So rev-vdW-DF2 missed our pass mark (0.2 eV and 25%, with differences under 50% off and 85% right in sign). Trends between faces are barely tested. No measured case had a halogen, a precursor or a large ligand, or was on Mo or a compound.", "That check is of clean faces. Among spectators only two values were checked, water's binding among O on Ru and CO's barrier to burning among O on Rh (with 0.44 of a layer, against the measured 0.5), and the mean absolute error was 0.18 eV (20% of the mean size) in rev-vdW-DF2, 0.33 (37%) in r²SCAN+rVV10, 0.18 (21%) in optB88-vdW and 0.27 (30%) in RPBE. These are too few for a pass.", "A lower arrangement may exist. A fragment that is no step's reactant has seldom had such a start.", "Of 161 random states and tops on covered faces, a search twice as long from another seed found one lower by over 0.1 eV for 29 (18%), by 1.12 eV at most, and only a higher one for 25. It found one for 1 of the 2 that had none.", "In 14 random cases with no spin in the narrower cells, VASP's r²SCAN+rVV10 gave the saddles' heights over their two ends within 0.008 eV of this program's on average (1.0% of their mean size), and 0.04 eV at worst."], "search": "The learned potential PET-MAD relaxed 124 starts, and then 64 changes to the lowest. Some were set aside, as two spectators came within bonding distance (6 starts); it bonded to a spectator (3 starts); a spectator broke up (2 starts). Another learned potential relaxed the lowest again. DFT relaxed 5 of the proposed structures.", "reaction": "0.5 H2(g) → H*", "its_energy_eV": {"covered": {"rev-vdW-DF2": -0.47, "r²SCAN+rVV10": -0.55, "optB88-vdW": -0.44, "RPBE": -0.33, "range": "0.22 eV, 49% of their mean size (0.11 eV without RPBE)", "signs": "agree"}, "clean": {"rev-vdW-DF2": -0.57, "r²SCAN+rVV10": -0.68, "optB88-vdW": -0.58, "RPBE": -0.52}}, "rise_from_the_clean_face_eV": {"rev-vdW-DF2": 0.1, "r²SCAN+rVV10": 0.13, "optB88-vdW": 0.14, "RPBE": 0.19, "range": "0.09 eV, 64% of their mean size (0.04 eV without RPBE)", "signs": "agree"}, "in_rev-vdW-DF2": {"bonded": "H to 1 Si", "bonded_on_the_clean_face": "H to 1 Si", "bonds_to_the_slab_Å": {"H1–Si(s)": [1.52]}, "bader_charge_e": -0.64, "work_function_eV": {"the_layer_alone": 3.92, "with_it": 4.05}, "wavenumbers_cm-1": "460 629 1965", "to_the_nearest_spectators_Å": ["H1–H(l) 2.86", "H1–C(l) 3.93", "H1–C(l) 3.96"], "structure_Å": "H1 0.00 0.00 1.30; Si(s) 0.06 0.04 -0.22; H(l) 1.48 2.44 1.17; C(l) 1.64 -3.42 0.30; C(l) -3.39 1.78 0.26"}, "notes_on_the_results": {"doubts": ["H*, with the layer, moves an atom of the slab by about 0.94 Å, so it doesn't simply lie on the face as that was cut."]}, "run_times": ["a search for a fragment's layers with the learned potential PET-MAD (120 atoms): 2,412 s on 16 vCPUs (AMD EPYC).", "anneals by molecular dynamics, and relaxations with a learned potential, and not DFT (100 atoms): 102 s on one shared H100.", "relaxations with a learned potential, and not DFT, 2 runs (100 to 101 atoms): 1 s each on one shared H100.", "rev-vdW-DF2 relaxation of a slab in our DFT code, 10 runs (100 to 101 atoms): 57 to 183 s each on 16 vCPUs (AMD EPYC, Intel Xeon).", "rev-vdW-DF2 single point on a slab in our DFT code, with a search for lower electronic states, 4 runs (100 to 101 atoms): 41 to 654 s each on 16 vCPUs (AMD EPYC, Intel Xeon).", "a search for a fragment's poses with the learned potential PET-MAD (85 atoms): 98 s on 16 vCPUs (AMD EPYC).", "a search for a fragment's poses among spectators with the learned potential PET-MAD (101 atoms): 451 s on 16 vCPUs (AMD EPYC).", "r²SCAN+rVV10 single point on a slab in our DFT code, with a search for lower electronic states, 2 runs (100 to 101 atoms): 108 to 119 s each on 16 vCPUs (AMD EPYC).", "optB88-vdW single point on a slab in our DFT code, with a search for lower electronic states, 2 runs (100 to 101 atoms): 89 to 100 s each on 16 vCPUs (Intel Xeon).", "RPBE single point on a slab in our DFT code, with a search for lower electronic states, 2 runs (100 to 101 atoms): 40 to 44 s each on 16 vCPUs (AMD EPYC, Intel Xeon).", "rev-vdW-DF2 force constants of an adsorbate by finite differences in our DFT code (101 atoms): 128 s on 16 vCPUs (AMD EPYC)."]}